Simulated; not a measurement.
{"formula": "In2SeS", "space_group": "R3m", "property": "relaxed structure and formation energy", "method": {"name": "r²SCAN+rVV10", "program": "dft"}, "notes": ["A learned potential took the relaxation's first steps, and DFT finished it. No distortion of lower symmetry was looked for, except any that an order of spins or orbitals brings, so the crystal may be unstable against one.", "The hull is built from a list of measured and predicted phases of these elements, in the same method. Most of those were relaxed by a learned potential and then loosely by DFT, which in a few left the potential's cell as it was.", "A label such as In1 counts that element's sites, in the structure's order.", "The formation energy is relative to fcc In, trigonal Se and orthorhombic S₈.", "Our list of phases has no other structure of this formula, so none was compared."], "caution": "Some of these results are doubtful; see the notes after them.", "values": {"formation_energy_eV_per_atom": -0.576, "energy_above_hull_meV_per_atom": 105, "cohesive_energy_eV_per_atom": 3.34, "band_gap_eV": 0.36, "gap_is_direct": false, "least_direct_gap_eV": 0.94, "density_g_per_cm3": 5.7, "volume_Å3_per_atom": 24.8, "magnetic_order": "none", "dimensions_of_bonding": 3, "is_polar": true, "nearest_neighbours_Å": {"In–S": 2.62, "In–Se": 2.8}, "neighbours": {"In1": "3 Se at 3.06 Å and 3 S at 3.34 Å", "In2": "3 S at 2.62 Å and 3 Se at 2.80 Å [InS₃Se₃ octahedron, angles 88 to 96°]", "Se": "6 In (3 at 2.80 and 3 at 3.06 Å)", "S": "6 In (3 at 2.62 and 3 at 3.34 Å)"}, "shortest_distances_of_other_pairs_Å": {"In–In": 3.83}, "lowest_mixture_of_other_formulas": [{"formula": "InS", "space_group": "Pnnm", "share_of_atoms": 0.5, "formation_energy_eV_per_atom": -0.706, "structure_is_from": "the Materials Project"}, {"formula": "InSe", "space_group": "R3m", "share_of_atoms": 0.5, "formation_energy_eV_per_atom": -0.654, "structure_is_from": "the Materials Project"}], "energy_above_that_mixture_meV_per_atom": 105}, "structure": {"cell": {"a": 3.886, "c": 22.753}, "sites": [["In", "3a", 0, 0, 0], ["In", "3a", 0, 0, 0.1685], ["Se", "3a", 0, 0, 0.5751], ["S", "3a", 0, 0, 0.7754]], "relaxed_in": "r²SCAN+rVV10", "before_relaxation": {"source": "a calculated one from the Alexandria database", "space_group": "R3m", "cell": {"a": 3.954, "c": 22.826}, "sites": [["In", "3a", 0, 0, 0], ["In", "3a", 0, 0, 0.1674], ["Se", "3a", 0, 0, 0.5735], ["S", "3a", 0, 0, 0.7734]]}}, "notes_on_the_results": {"notes": ["With a gap as narrow as this crystal's, r²SCAN+rVV10 can put the wrong valley lowest, as it does in Ge.", "Through its 3 Se and 3 S, each In shares a face with 1 In, edges with 9 In, and corners with 9 In (In–S/Se–In 132 to 174°).", "No moments survive from a start with parallel spins.", "The band gap is indirect, from a point near k = (0.06, 0.02, 1.5) to a point near k = (0.3, 0.31, 1.48). The least direct gap lies at the zone-boundary point k = (0, 0, 1.5). Here k is in the reciprocal axes of the conventional cell.", "In r²SCAN+rVV10, a gap as narrow as this crystal's is often half the real one, or less."], "on_the_method": {"known_error": "On compounds with a large volume per atom in our tests, it missed measured formation enthalpies by 0.06 eV per atom and volumes by 1.7% on average. Its competing phases and elements may have used any of our builds. Put on one zero, their energies agreed within 0.13 meV per atom in nine of ten, but about one magnetic run in fifty ended in another state."}}, "run_times": {"relaxation_and_ground_state": ["The learned potential PET-MAD, first guess at the structure, which DFT may not use (4 atoms): 12 s on 4 vCPUs (AMD EPYC).", "r²SCAN+rVV10 single point (4 atoms, 100 k-points, spin-polarised): 7 s on 4 vCPUs (AMD EPYC).", "r²SCAN+rVV10 relaxation, 2 runs (4 atoms): 15 s (242 k-points, 8 steps) and 16 s (400 k-points, 5 steps) on 4 vCPUs (AMD EPYC).", "r²SCAN+rVV10 single point with band energies, 3 runs (4 atoms, 256 k-points): from 6 s (bands at 38 k-points) to 11 s (bands at 151 k-points) on 4 vCPUs (AMD EPYC), summing to 26 s.", "Together these used 5.1 vCPU-minutes."]}}